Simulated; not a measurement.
{"formula": "BaAg2SnSe4", "space_group": "I222", "property": "surface energy and band edges", "of": {"face": "(0 1 0)", "termination": "2 Se, with BaAg2Sn at 1.48 Å beneath it as cut"}, "method": {"name": "r²SCAN+rVV10 on a slab, with HSE06 for the band edges that are marked so", "program": "dft", "known_error": "In our tests on ten faces, ionisation energies were on average 0.4 eV off in HSE06 and 0.8 in r²SCAN, and up to 1.1 and 1.7 too low (MgO), and seven faces' affinities 0.3 and 0.4 eV off on average, and up to 0.9 and 1.2; the surface energy is untested."}, "notes": ["The cut breaks 6.7 Ag–Se (2.95 Å) and 6.7 Ba–Se (3.41 Å) bonds per nm², for the two new faces together.", "The slab is bare and stoichiometric. A learned potential (PET-OMat) chose its cut and starting positions, from which r²SCAN+rVV10 relaxed it, with its middle held. A reconstruction may have been missed.", "The values leave out spin–orbit coupling.", "The remaining notes are on the crystal's structure and ground state.", "r²SCAN+rVV10 puts Cu's and Ag's filled d levels too high, so such a compound's gap is typically 0.6 to 1.1 eV too narrow, and can close."], "values": {"surface_energy_J_per_m2": 0.39, "ionisation_energy_eV": 4.77, "electron_affinity_eV": 4.38, "ionisation_energy_hse06_eV": 5.06, "electron_affinity_hse06_eV": 4.19, "gap_at_face_eV": 0.38, "tensile_surface_stress_averaged_over_directions_N_per_m": 0.7, "outer_atoms_move_out_from_slab_middle_A": {"Se": 0.1}}, "structure": {"cell": {"a": 7.14, "b": 7.463, "c": 8.339}, "sites": [["Ag", "4i", 0, 0, 0.3208], ["Ba", "2b", 0.5, 0, 0], ["Sn", "2d", 0, 0.5, 0], ["Se", "8k", 0.205, 0.3019, 0.1738]], "relaxed_in": "r²SCAN+rVV10", "starting_structure": "a measured one from the Crystallography Open Database", "slab": {"atoms": 40, "thickness_A": 18.7, "surface_cell": {"a": 7.14, "b": 8.34, "gamma": 90.0}}}, "ground_state": {"method": "r²SCAN+rVV10", "program": "dft", "energy_above_hull_meV_per_atom": 0, "magnetic_order": "none"}, "run_times": {"this_property": ["The learned potential PET-OMat, first guess at the structure, which DFT may not use (8 atoms): 14 s on 4 vCPUs (Intel Xeon).", "The learned potential PET-OMat, screening and relaxations of candidate slabs, 3 runs (at most 128 atoms): from 28 s (1 face) to 3.1 min (12 faces) on 16 vCPUs (Intel Xeon), summing to 5.2 min.", "r²SCAN+rVV10 relaxation in a fixed cell, 5 runs (cell with vacuum): from 32 s (24 atoms, 12 k-points, 5 steps) to 2.2 min (48 atoms, 8 k-points, 8 steps) on 16 vCPUs (AMD EPYC), summing to 4.9 min.", "r²SCAN+rVV10 single point, 7 runs: from 24 s (24 atoms, 16 k-points, cell with vacuum) to 2.2 min (64 atoms, 15 k-points, cell with vacuum) on 16 vCPUs (AMD EPYC), summing to 6.8 min.", "r²SCAN+rVV10 single point, 4 runs: from 32 s (8 atoms, 160 k-points) to 38 s (24 atoms, 6 k-points, cell with vacuum) on 4 vCPUs (AMD EPYC), summing to 2.3 min.", "r²SCAN+rVV10 single point with band energies, 2 runs (40 atoms, 16 k-points, bands at 16 k-points, cell with vacuum): 64 to 67 s each on 16 vCPUs (AMD EPYC).", "r²SCAN+rVV10 single point with band energies, 2 runs (8 atoms, bands at 1 k-point): 15 s (4×4×4 k-mesh) and 17 s (96 k-points) on 4 vCPUs (AMD EPYC).", "HSE06 single point with band energies (8 atoms, 4×4×4 k-mesh, bands at 1 k-point): 26 s on 16 vCPUs (AMD EPYC).", "HSE06 single point, 3 runs: from 35 s (8 atoms, 4×4×4 k-mesh) to 13 min (24 atoms, 6 k-points, cell with vacuum) on 16 vCPUs (AMD EPYC), summing to 21 min.", "Together these used 11 vCPU-hours.", "These runs were for 3 cuts of its faces together."]}}